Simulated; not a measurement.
{"formula": "ZrTaGaC", "space_group": "P-6m2", "property": "plasma frequency and Fermi velocity", "method": {"name": "r²SCAN", "program": "The DFT code and BoltzTraP2 26.3.1", "known_error": "In our tests on 28 metals, its plasma frequencies missed the measured ones by 13% in the median and were mostly too high, most of all in the magnets Fe and FeSn, at 1.7 and 2.6 times the measured."}, "notes": ["BoltzTraP2 interpolated the bands from 2100 irreducible k-points. The sums over the Fermi surface are at 300 K, without spin–orbit coupling. The plasma frequency is Drude's, unscreened. All electrons are taken to have one mean free path λ, which isn't calculated. Correlations that make electrons heavier are left out."], "values": {"plasma_frequency_eV": 3.36, "rms_fermi_velocity_1e5_m_per_s": 4.33, "resistivity_times_mean_free_path_1e-16_ohm_m2": 20.7, "lowest_plasma_frequency_eV": 2.77, "highest_plasma_frequency_eV": 3.62, "resistivity_times_mean_free_path_along_best_axis_1e-16_ohm_m2": 18.9, "resistivity_times_mean_free_path_along_worst_axis_1e-16_ohm_m2": 25.2}, "structure": {"cell": {"a": 3.204, "c": 13.848}, "sites": [["Zr", "2g", 0, 0, 0.3348], ["Ta", "2h", "1/3", "2/3", 0.153], ["Ga", "1a", 0, 0, 0], ["Ga", "1d", "1/3", "2/3", 0.5], ["C", "2i", "2/3", "1/3", 0.2383]], "relaxed_in": "r²SCAN", "starting_structure": "a calculated one from the Open Quantum Materials Database"}, "ground_state": {"method": "r²SCAN", "program": "dft", "energy_above_hull_meV_per_atom": 46, "magnetic_order": "none"}, "notes_on_the_results": {"notes": ["The plasma frequency is 3.62 eV in the ab plane and 2.77 along c, with a root mean square of 3.36. On their own k-mesh, these sums have 0.35 states per eV and atom at the Fermi level.", "The resistivity times λ is 18.9 × 10⁻¹⁶ Ω m² in the ab plane and 25.2 along c, with a harmonic mean of 20.7."]}, "run_times": {"this_property": ["r²SCAN single point with band energies, 2 runs (8 atoms, 432 k-points): 29 s (bands at 81 k-points) and 36 s (bands at 132 k-points) on 4 vCPUs (Intel Xeon).", "r²SCAN single point with band energies, 7 runs (8 atoms, 432 k-points): from 11 s (bands at 340 k-points) to 43 s (bands at 320 k-points) on 16 vCPUs, summing to 2.6 min.", "BoltzTraP2, band interpolation and Boltzmann transport, 5 runs (8 atoms): from 6 s (7 bands, 132 irreducible k-points) to 62 s (7 bands, 2,100 irreducible k-points) on 4 vCPUs (Intel Xeon), summing to 94 s.", "Together these used 52 vCPU-minutes."]}}